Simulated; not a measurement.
{"formula": "Cs2PaBr6", "space_group": "Fm-3m", "property": "effective masses", "method": {"name": "r²SCAN+rVV10 without spin–orbit coupling or phonons, as the bare bands' conductivity masses, averaged over each edge's carriers at 300 K", "program": "The DFT code and BoltzTraP2 26.3.1"}, "notes": ["The distance to the next band is the least at one k-point, among the states within 0.1 eV of the edge.", "A density-of-states mass is that of one band with both spins which would hold as many carriers.", "The moments are held in their order, which a real crystal may have lost at 300 K. Another order, even of nearly the same energy, can halve or double a heavy mass.", "Values are capped at 50 mₑ. A heavier mass is only rough, and the interpolation's noise can make it far too light.", "In reality an actinide's 5f bands are much changed by spin–orbit coupling and by correlation, which are left out, so the figures for any edge that is made of them are only a rough guide.", "The remaining notes are on the crystal's structure and ground state.", "Few compounds of Pa have been made, so a missing competing phase is likelier than usual.", "A partly filled 5f shell has several states in r²SCAN, and a calculation can end in one that is up to 0.1 eV per atom above the lowest, with another gap and another ranking of the magnetic orders.", "r²SCAN puts the filled 5f levels of protactinium too high and the empty ones too low, so the real gap may be much wider than r²SCAN's, as it was by 1.5 to 2 eV in our tests of three dioxides.", "With spin–orbit coupling a gap in r²SCAN+rVV10 is usually too narrow, so it needn't be nearer the real one than the gap without.", "r²SCAN+rVV10 can choose the wrong magnetic order, or give one to a crystal that really has none."], "caution": "Some of these results are doubtful; see the notes after them.", "values": {"electron_mass_mₑ": 7.6, "electron_density_of_states_mass_mₑ": 7.3, "effective_density_of_conduction_states_at_300_K_per_cm3": 5e+20, "conduction_bottom_at": "L", "distance_to_the_next_conduction_band_of_its_spin_eV": 0.0, "distance_to_the_conduction_bottom_of_the_other_spin_eV": 0.49, "hole_mass_mₑ": "over 50", "hole_density_of_states_mass_mₑ": 23, "effective_density_of_valence_states_at_300_K_per_cm3": 2.7e+21, "valence_top_at": "W", "distance_to_the_next_valence_band_of_its_spin_eV": 2.37, "distance_to_the_valence_top_of_the_other_spin_eV": 2.39}, "structure": {"cell": {"a": 11.042}, "sites": [["Cs", "8c", 0.25, 0.25, 0.25], ["Pa", "4a", 0, 0, 0], ["Br", "24e", 0.253, 0, 0]], "relaxed_in": "r²SCAN+rVV10", "starting_structure": "a calculated one from the Open Quantum Materials Database"}, "ground_state": {"method": "r²SCAN+rVV10", "program": "dft", "energy_above_hull_meV_per_atom": 0, "magnetic_order": "ferromagnetic", "kind_of_order_is_decided_in_this_method": false}, "notes_on_the_results": {"notes": ["The valence band comes within 0.02 eV of its top at L too.", "Holes, whose edge lies at W: 2500 mₑ in all directions. Their band comes within 0.02 eV of that edge at L, where the gap counts as direct. Their density-of-states mass, that of one band with both spins which would hold as many carriers as all their valleys do, is 22.6 mₑ. At the edge's own wavevector, the next band of its spin lies 2.65 eV lower. Among the states within 0.1 eV of the edge, that vertical distance falls to about 2.37 eV. The other spin's edge lies about 2.39 eV lower.", "The gap of these bands, 1.22 eV, is well under HSE06's, 3.30, so their edges may be other states than the real ones, or have other shapes.", "The remaining notes are on the crystal's structure and ground state.", "The crystal's relaxation began in space group I4/mmm with 9 atoms in the primitive cell, and ended within 0.03 Å of the higher symmetry of space group Fm-3m.", "The ground state's moments on protactinium are the spins alone, without the orbital moments that spin–orbit coupling brings. The real moments on protactinium, and their order, may be quite different, or they may vanish.", "The magnetic order is undecided, since the lowest states are too close to rank with confidence. The spins lie 7.8 Å or more apart and hardly couple, so they would be paramagnetic at all but the lowest temperatures.", "The gap depends on the order: in r²SCAN+rVV10 and on the same k-points, another state, with opposed spins and no net moment, has a gap that is 0.06 eV wider."], "on_the_method": {"known_error": "We have no test on magnets or on bands as narrow as its electrons' and holes', whose masses depend strongly on the functional, and whose real carriers often hop as small polarons."}}, "run_times": {"this_property": ["r²SCAN+rVV10 single point with band energies, 5 runs (9 atoms, 128 k-points, spin-polarised): from 10 s (bands at 27 k-points) to 47 s (bands at 320 k-points) on 16 vCPUs (Intel Xeon), summing to 2.5 min.", "BoltzTraP2, band interpolation and Boltzmann transport (9 atoms, 8 bands, 174 irreducible k-points): 5 s on 4 vCPUs (AMD EPYC).", "Together these used 40 vCPU-minutes."]}}